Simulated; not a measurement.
{"material": "amorphous La₇₄Al₁₅Zr₆Hf₅ oxide", "nominal_atomic_percent": {"Al": 5.87, "Hf": 1.96, "La": 28.96, "O": 60.86, "Zr": 2.35}, "how_its_cells_were_made": "The learned potential PET-MAD-S 1.6 cooled 6 melts of about 99 atoms (starting temperature 3500 to 4400 K) at 76 to 97 K/ps, with its pressure corrected to DFT's, to 45% of their starting temperature, and then to 300 K in a few ps. VASP, in r²SCAN+rVV10 without spin, then relaxed each glass's atoms and volume at 0 K. Springs kept the hot anions from pairing. So fast a quench leaves more disorder than a real glass has, and the composition may really crystallise or unmix.", "cell": "Number 5 of 6. One cell's values scatter about the glass's.", "atoms_in_the_cell": {"Al": 6, "Hf": 2, "La": 28, "O": 59, "Zr": 2}, "structure": {"method": "A learned potential's quench, last relaxed in r²SCAN+rVV10 by our DFT code.", "cubic_cell_side_angstrom": 11.557, "positions_angstrom": {"Al": [[0.08, 10.67, 9.24], [5.12, 1.72, 0.45], [8.16, 2.66, 0.53], [7.55, 9.58, 5.36], [6.39, 10.49, 8.17], [5.26, 2.88, 3.24]], "Hf": [[9.93, 7.68, 5.06], [11.36, 2.3, 4.93]], "La": [[8.15, 7.91, 8.81], [2.77, 4.0, 1.95], [0.51, 7.33, 11.22], [0.18, 7.16, 7.81], [9.43, 4.6, 6.73], [2.61, 10.82, 6.62], [8.31, 0.37, 2.92], [5.78, 1.35, 5.9], [4.65, 1.77, 9.07], [3.3, 7.69, 1.66], [5.63, 9.81, 11.55], [8.02, 7.87, 1.85], [11.43, 10.15, 2.8], [8.89, 11.55, 10.56], [11.35, 1.91, 0.9], [2.26, 10.65, 11.47], [9.39, 5.09, 10.51], [2.64, 0.75, 3.47], [10.13, 11.01, 6.47], [1.75, 7.8, 4.82], [2.97, 3.54, 6.41], [5.48, 6.3, 4.54], [3.89, 7.75, 8.61], [0.21, 2.38, 8.44], [5.81, 5.58, 0.01], [8.03, 4.2, 3.29], [5.21, 9.84, 3.55], [11.27, 5.42, 3.1]], "O": [[9.94, 3.79, 4.49], [6.08, 7.24, 7.98], [4.24, 11.39, 4.91], [9.27, 7.01, 6.87], [1.71, 10.1, 4.24], [5.76, 7.4, 1.72], [9.94, 10.35, 8.91], [3.63, 1.26, 7.16], [1.22, 0.28, 1.64], [9.8, 11.25, 1.12], [9.36, 2.39, 10.83], [11.22, 7.9, 3.43], [7.11, 10.04, 1.86], [0.6, 11.45, 7.76], [4.27, 5.66, 6.38], [6.7, 8.29, 4.61], [7.65, 9.76, 7.09], [0.15, 0.48, 10.39], [10.22, 1.84, 6.68], [1.24, 8.93, 1.15], [7.67, 4.32, 0.66], [7.01, 11.14, 4.79], [1.5, 3.58, 0.03], [3.85, 8.52, 10.92], [0.77, 2.98, 3.05], [3.91, 7.93, 3.96], [10.67, 4.41, 8.68], [1.02, 9.32, 9.78], [1.47, 1.23, 5.32], [4.45, 0.36, 11.09], [8.87, 6.45, 3.62], [2.25, 8.23, 7.04], [2.49, 3.18, 8.81], [6.78, 2.23, 3.77], [1.99, 5.94, 2.96], [5.46, 4.54, 2.71], [4.59, 3.2, 11.18], [6.54, 0.67, 8.05], [6.9, 1.44, 0.45], [4.02, 2.81, 4.46], [10.34, 7.19, 9.7], [4.45, 1.88, 2.05], [9.13, 2.48, 1.99], [7.12, 10.04, 9.75], [10.62, 5.92, 0.88], [3.89, 10.12, 1.69], [7.78, 5.13, 8.72], [10.43, 0.56, 4.14], [1.8, 6.19, 9.49], [0.64, 3.57, 6.34], [3.37, 5.66, 0.43], [4.61, 5.37, 9.42], [4.69, 10.04, 8.07], [11.17, 8.9, 6.19], [9.13, 9.52, 4.54], [7.09, 4.92, 5.82], [5.35, 3.27, 7.46], [11.38, 6.23, 5.49], [7.67, 7.15, 11.19]], "Zr": [[6.02, 5.17, 7.65], [2.81, 4.6, 10.21]]}}, "density": {"method": "The volume that VASP's r²SCAN+rVV10 gave after the learned potential's quench.", "known_error": "It was 4% from the measured density (root mean square) in 45 oxide glasses and dense films.", "g_per_cm3": 5.95}, "thermal_conductivity": {"method": "Calculated by the harmonic theory of Allen and Feldman, in r²SCAN+rVV10 without spin, by our plane-wave PAW DFT code. That relaxed the cell's atoms again at its volume, to 0.003 eV/Å, and found its force constants by perturbation theory, at 500 eV and Γ. They were interpolated to 4×4×4 wavevectors, with the long-ranged forces of the Born charges. A mode's diffusivity sums its couplings to the others by the heat flux, and we gave that sum's delta function a Gaussian's standard deviation of 0.91 meV, which is four spacings of the lower half of the modes. The modes have Bose–Einstein statistics, and the structure is frozen at every temperature. Anharmonicity, the long free paths of sound waves, any electrons' heat and a film's interfaces are left out.", "known_error": "It usually reads low, and it failed its check on films. For about 55 bulk oxide glasses at room temperature, it gave a median 0.8 of the measured value, and 0.65 to 1.1 for eight in ten. About a quarter of those were measured as diffusivities, which we multiplied by our own heat capacities. For 19 oxide and nitride films the median was 0.8 too, but that range was 0.5 to 1.6, and it predicted the changes between one laboratory's films no better than assuming none. In–Zn and In–Ga–Zn oxides read 0.45 to 0.75, and no oxide of Hf or Zr could be checked. Other temperatures are nearly unchecked, and the cold values can be much lower still, as Si₃N₄'s was at 100 K.", "cautions": ["Some of these results are doubtful; see the notes after them."], "at_300_k_w_per_m_k": 0.706, "along_x_y_and_z_at_300_k_w_per_m_k": [0.71, 0.659, 0.75], "by_temperature_w_per_m_k": {"100 K": 0.4, "150 K": 0.53, "200 K": 0.614, "250 K": 0.67, "300 K": 0.706, "400 K": 0.749, "500 K": 0.772, "600 K": 0.785}, "notes_on_the_results": {"cautions": ["In this cell, some interpolated modes away from Γ are imaginary, and are left out."]}}, "dielectric_response": {"method": "Perturbation theory in r²SCAN+rVV10 by our DFT code, on a shifted 2×2×2 mesh, with the ions' part from the harmonic modes at Γ. One soft mode can dominate that part in a cell.", "known_error": "These weren't themselves checked against measurements. In 356 oxide cells both constants were a median 2% above those of a method in VASP, whose static constant erred by about 25% against measured oxides. That one was 1.6 to 1.8 times too high for five of nine films with much La or Zr, and only 0.4 to 0.6 of the four highest measured constants, those of Nb₂O₅, SrTa₂O₆, LaLuO₃ and a bismuth borate.", "electronic_dielectric_constant": 4.07, "static_dielectric_constant": 26.9, "mean_born_charges_e": {"Al": 2.58, "Hf": 4.83, "La": 4.05, "O": -2.52, "Zr": 5.03}}, "run_times": ["r²SCAN+rVV10 relaxation, perturbation theory with a field and Allen–Feldman sums in our DFT code (97 atoms): 677 s on 16 vCPUs (AMD EPYC)."]}